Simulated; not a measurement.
{"formula": "RbFeNbS3", "space_group": "P2_1/m", "property": "band gap", "method": {"name": "HSE06, without phonons or spin–orbit coupling", "program": "dft", "known_error": "In our tests on 44 magnetic insulators of 3d metals, HSE06 missed the measured gap, mostly an edge of absorption, by 0.7 eV on average, and was usually too wide."}, "notes": ["Whether the gap is direct is judged in the zone of the magnetic cell, which is twice as large as the crystal's primitive cell and folds its bands.", "HSE06 can open a false gap in a magnetic chalcogenide, pnictide or intermetallic compound of V, Cr, Fe, Co or Ni that is really a metal, or make a real gap far too wide: in one of our tests three times the measured one.", "The remaining notes are on the crystal's structure and ground state.", "r²SCAN's large moments can open a gap in a chalcogenide or pnictide of Fe, Co or Ni that is really a metal, as FeSe is, though a real gap may also be over twice as wide.", "r²SCAN can choose the wrong magnetic order, or give one to a crystal that really has none.", "r²SCAN puts the magnetic metals Cr, Fe and Co too low in energy beside many of their compounds, so this crystal's energy above the hull may be too high."], "caution": "The crystal's structure or ground state is in some doubt; see the notes after the results.", "values": {"band_gap_eV": 0.64, "gap_type": "indirect", "least_direct_gap_eV": 0.77}, "structure": {"cell": {"a": 8.671, "b": 3.571, "c": 9.575, "beta": 117.38}, "sites": [["Rb", "2e", 0.011, 0.25, 0.2543], ["Fe", "2e", 0.5215, 0.25, 0.6068], ["Nb", "2e", 0.474, 0.25, 0.1728], ["S", "2e", 0.3403, 0.25, 0.8673], ["S", "2e", 0.6785, 0.25, 0.4573], ["S", "2e", 0.7402, 0.25, 0.8568]], "relaxed_in": "r²SCAN", "starting_structure": "a calculated one from the Open Quantum Materials Database"}, "ground_state": {"method": "r²SCAN", "program": "dft", "energy_above_hull_meV_per_atom": 35, "band_gap_eV": 0.18, "magnetic_order": "antiferromagnetic", "kind_of_order_is_decided_in_this_method": false}, "notes_on_the_results": {"notes": ["The remaining notes are on the crystal's structure and ground state.", "The magnetic order is undecided, since the lowest states are too close to rank with confidence."]}, "run_times": {"this_property": ["HSE06 single point with band energies, 2 runs (24 atoms, 18 k-points, spin-polarised): 2.8 min (bands at 7 k-points) and 4.0 min (bands at 14 k-points) on 16 vCPUs (Intel Xeon).", "PBEsol+U single point (24 atoms, 6 k-points, spin-polarised): 23 s on 4 vCPUs (Intel Xeon).", "HSE06 single point (24 atoms, 18 k-points, spin-polarised): 78 s on 16 vCPUs (Intel Xeon).", "Together these used 2.2 vCPU-hours."]}}